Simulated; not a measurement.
{"film": "amorphous InGaZnO₄ of low density (4.75 g/cm³)", "defect": "an oxygen vacancy", "method": "Plane-wave PAW DFT in VASP 6.6.1, with the potentials In_d, Ga_d_GW, Zn, O and H, at 450 eV, in a periodic amorphous cell of about 72 metal atoms, made self-consistent at the one k-point (¼, ¼, ¼). Each run begins with a rough one in PBEsol, which in a charged cell gives a BRMIX warning, as it starts from neutral atoms. Every run is a single point at a structure that r²SCAN relaxed in our DFT code, in a cell that a learned potential had quenched. A defect's structure is a minimum from a search about one site. It needn't be the lowest there, nor its charge the stable one. The cell has one defect for about 100 O, and a uniform background cancels any charge. Its O are matched to the perfect film's by the least movement, which also names any vacant site, and a distance from the defect is from the nearest of that site and its H. r²SCAN and LAK are meta-GGAs, and HSE06 is a screened hybrid. A quadrupole coupling, as NMR sees it, is C_Q = eQV_zz/h, where V_zz is the largest principal value in size of the electric field gradient at the nucleus, with the atoms at rest and no spin. η is that tensor's asymmetry, from 0 to 1, and near 1 the sign of C_Q means little. Q is 2.85783 for ²H, −25.58 for ¹⁷O, 772 for ¹¹⁵In, 107 for ⁷¹Ga and 122 for ⁶⁷Zn, in mb (Pyykkö, Mol. Phys. 116, 1328, 2018), the last good to 8%. The cores are frozen, so their polarisation is left out. The atoms described are any H, any hydroxyl's O, the nearest metal to any H on metal and, where electrons are trapped, the nearby metal or pair of metals whose spheres gain most s electrons in r²SCAN. Beside an H, those must also match the metals that hold the electrons in our DFT code. If that leaves no O or no metal, the most changed one is added, which is that within 4 Å whose 1s level the defect moves most, up or down. In, Ga and Zn count as bonded to O within 2.65, 2.35 and 2.5 Å, and to H within 2.45, 2.2 and 2.25, and H to O within 1.3.", "film's_making": "The film is modelled by 8 cubic, periodic and stoichiometric cells of 168 atoms, with no surface and no hydrogen of their own. A learned potential cooled each from a melt, at 10 K/ps from 1,900 to 700 K, in a swollen box that it then released, which left it less dense, with wider voids. r²SCAN relaxed the cells to zero pressure, though a cube keeps a shear stress of about 1 GPa, and aged them: it put a vacancy (neutral, and +2) or a proton at each O, or a hydride beside each metal atom, relaxed, undid that and relaxed again, and kept any form that was over 0.04 eV lower with no O–O or metal–metal bond. A wider search can still find lower ones. A sputtered or ALD film isn't made so, and its structure may differ.", "known_errors": "Against PySCF's r²SCAN with all electrons in 11 small molecules, the gradients at In, Ga and Zn were on average 10 to 12% too small with the usual potentials, and 2 to 4% with semicore ones, which free the next s and p shells. With either they were about 4% too small at O, and 3% too large at H. In four cells of amorphous InGaZnO₄, semicore potentials raised In's by 10%, Ga's by 9% and Zn's by 4%. No value here is corrected for that. In five defects' cells with the usual potentials, a cutoff of 600 eV or four k-points moved an element's in r²SCAN by under 1% on average. No larger cell was tried, and no second code has repeated a film.", "lab_check": "Against seven measured couplings of Zn, Ga and O in crystalline oxides and hydroxides, r²SCAN's median miss was 20%, which misses our bar of 15%, LAK's 20% and HSE06's 18%. r²SCAN's were 20 to 26% too small at three Ga, 43% at the one Zn, and up to 17% too large at three O. With semicore potentials, which we tried afterwards, its median miss was 18%. We found none at In or H, or in a film.", "series": "Quadrupole couplings: oxygen vacancies in amorphous InGaZnO₄ of low density (4.75 g/cm³)", "cell": {"name": "cell 3, site 119", "atoms_with_no_defect": "In24 Ga24 Zn24 O96", "side_Å": 13.65, "film's_density_g/cm³": 4.75}, "charge": "0", "metals_about_the_vacant_site_in_the_perfect_film": "InZn3", "atoms_within_4_Å_of_the_defect_or_described_below,_by_their_numbers_in_this_cell,_xyz_in_Å": "the vacant site: 0.00 0.00 0.00; Zn 69: -0.19 0.91 -1.29; In 8: 0.36 -1.52 -0.33; Zn 55: -1.42 1.32 1.16; O 90: 1.68 1.24 -1.53; O 163: -0.15 1.19 2.51; O 118: 0.83 -1.87 1.89; O 85: -1.35 2.37 -0.59; Zn 59: 2.97 0.45 -0.21; O 144: -1.66 -2.47 0.55; Zn 70: 1.28 -0.14 2.79; O 78: 2.57 -1.47 -0.86; O 75: -3.17 0.73 0.65; O 76: -0.85 0.92 -3.13; O 138: 2.91 0.44 1.68; Zn 63: -1.04 -2.42 2.36; O 115: 0.01 -3.41 -1.54; Zn 54: -0.76 -0.86 -3.67; In 17: 2.50 -0.28 -2.92", "about_this_form": ["The film doesn't go back once this defect is undone, so its changes include a lasting rearrangement."], "nuclei": [{"nucleus": "¹⁷O of atom 85", "is": "the most changed O within 4 Å", "neighbours_(and_how_many_O_each_metal_has)": "Zn at 1.99 Å (3 O), Zn at 2.05 Å (3 O), In at 2.16 Å (5 O), In at 2.17 Å (5 O)", "from_the_defect_Å": 2.8, "in_the_perfect_film": "Zn at 1.96 Å (4 O), In at 2.11 Å (5 O), In at 2.13 Å (5 O), Zn at 2.32 Å (4 O)", "moved_from_there_Å": 0.17, "in_the_perfect_film_in_r²SCAN": {"C_Q_MHz": 2.28, "η": 0.11}, "C_Q_MHz": {"r²SCAN": -2.97, "LAK": -2.75, "HSE06": -3.08}, "η": {"r²SCAN": 0.81, "LAK": 0.82, "HSE06": 0.86}}, {"nucleus": "¹¹⁵In of atom 8", "is": "a metal with a share of the trapped electrons", "neighbours": "O at 2.27, 2.27, 2.29 and 2.40 Å; nearest metal Zn at 2.68 Å", "from_the_defect_Å": 1.6, "in_the_perfect_film": "O at 2.06, 2.16, 2.16, 2.31, 2.34 and 2.36 Å; nearest metal Zn at 3.03 Å", "moved_from_there_Å": 0.47, "s_electrons_gained_in_r²SCAN": 0.2, "in_the_perfect_film_in_r²SCAN": {"C_Q_MHz": -201, "η": 0.77}, "C_Q_MHz": {"r²SCAN": -196, "LAK": -210, "HSE06": -212}, "η": {"r²SCAN": 0.27, "LAK": 0.24, "HSE06": 0.26}}, {"nucleus": "⁶⁷Zn of atom 69", "is": "a metal with a share of the trapped electrons", "neighbours": "O at 1.92, 1.95 and 1.99 Å; nearest metal In at 2.68 Å", "from_the_defect_Å": 1.59, "in_the_perfect_film": "O at 1.90, 1.93, 1.96 and 2.00 Å; nearest metal Zn at 2.89 Å", "moved_from_there_Å": 0.43, "s_electrons_gained_in_r²SCAN": 0.04, "in_the_perfect_film_in_r²SCAN": {"C_Q_MHz": 26.7, "η": 0.34}, "C_Q_MHz": {"r²SCAN": -13.4, "LAK": -13.1, "HSE06": -13.3}, "η": {"r²SCAN": 0.74, "LAK": 0.77, "HSE06": 0.78}}], "other_atoms_within_4_Å": {"columns": "the atom (and its neighbours), its distance from the defect in Å, C_Q in MHz in the perfect film in r²SCAN, the same here in r²SCAN, LAK and HSE06, and η here in r²SCAN", "rows": ["Zn 55 (3 O, was 4 O) 2.26 34.8 41.0 41.5 41.9 0.90", "O 90 (In2Zn2) 2.59 1.42 1.26 1.16 1.31 0.54", "O 163 (GaZn2) 2.78 5.29 5.65 5.20 5.83 0.41", "O 118 (In2Zn2) 2.78 2.29 2.32 2.24 2.42 0.64", "Zn 59 (4 O) 3.02 -42.5 -27.0 -27.2 -28.3 0.44", "O 144 (In2GaZn) 3.03 3.44 3.62 3.40 3.85 0.45", "Zn 70 (4 O) 3.08 11.4 8.0 8.2 8.2 0.42", "O 78 (In2GaZn) 3.09 3.99 -2.89 -2.71 -3.06 0.72", "O 75 (InGaZn) 3.31 4.37 4.39 4.11 4.56 0.66", "O 76 (GaZn2) 3.37 4.75 4.87 4.46 5.08 0.89", "O 138 (Zn4) 3.39 2.38 -2.23 -2.17 -2.26 0.85", "Zn 63 (4 O) 3.54 21.9 23.3 23.6 -23.8 0.95", "O 115 (InGaZn) 3.74 4.24 4.87 4.56 5.07 0.38", "Zn 54 (3 O, was 4 O) 3.85 38.2 61.5 62.4 62.1 0.15", "In 17 (6 O, was 5 O) 3.86 290 287 283 303 0.50"]}, "run_times": ["r²SCAN ground state, with core levels and field gradients, in VASP, 2 runs (167 to 168 atoms): 928 to 1,602 s each on 16 vCPUs (AMD EPYC, Intel Xeon).", "LAK ground state, with core levels and field gradients, in VASP (167 atoms): 959 s on 16 vCPUs (Intel Xeon).", "HSE06 ground state, with core levels and field gradients, in VASP (167 atoms): 3,393 s on 16 vCPUs (Intel Xeon)."]}